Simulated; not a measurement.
{"formula": "MnScZr2S6", "space_group": "R3", "property": "band gap", "method": {"name": "HSE06, without phonons or spin–orbit coupling", "program": "dft", "known_error": "In our tests HSE06 and r²SCAN disagreed on which magnets are half-metals, as on Co₂MnSi and Co₂FeSi, and we have no test of one spin's gap against measurement."}, "notes": ["HSE06 exaggerates a metal's splitting of the spins, and can make a half-metal of one that really has no such gap, or no moments.", "The calculation keeps the crystal's symmetry, so it could miss a gap that needs orbitals or charges to order, or atoms to pair.", "The remaining notes are on the crystal's structure and ground state.", "Without a U, r²SCAN can turn an insulating sulfide or selenide with moments into a metal, as r²SCAN did GaV₄S₈ in our tests, though most such metals had no gap in HSE06 either.", "r²SCAN can give a metal moments that are too large, or that the real one lacks, and can choose the wrong order."], "caution": "The crystal's structure or ground state is in some doubt; see the notes after the results.", "values": {"band_gap_eV": 0.0, "gap_of_one_spin_eV": 2.21}, "structure": {"cell": {"a": 6.404, "c": 17.716}, "sites": [["Mn", "3a", 0, 0, 0], ["Sc", "3a", 0, 0, 0.496], ["Zr", "3a", 0, 0, 0.3103], ["Zr", "3a", 0, 0, 0.812], ["S", "9b", 0.0045, 0.3187, 0.403], ["S", "9b", 0.0192, 0.6675, 0.5709]], "relaxed_in": "r²SCAN", "starting_structure": "a calculated one from the Alexandria database"}, "ground_state": {"method": "r²SCAN", "program": "dft", "energy_above_hull_meV_per_atom": 83, "band_gap_eV": 0.0, "magnetic_order": "ferromagnetic"}, "notes_on_the_results": {"notes": ["It is a half-metal in HSE06: the majority spin has a gap of 2.21 eV, with the Fermi level about 2.0 eV above the gap's lower edge.", "In r²SCAN it is a half-metal too.", "The remaining notes are on the crystal's structure and ground state.", "The Mn ions lie on a symmetry axis and, by a rough count from the net moment, may have their d level partly filled. Uniform strains that split it led to no clearly lower state, but no run started from a Jahn–Teller distortion that alternates from ion to ion. So r²SCAN could have missed a gap that needs such a distortion, or an order of the orbitals or charges."]}, "run_times": {"this_property": ["HSE06 single point with band energies, 2 runs (10 atoms, 81 k-points, bands at 6 k-points, spin-polarised): 85 to 89 s each on 16 vCPUs (AMD EPYC).", "PBEsol+U single point, 2 runs (10 atoms, 16 k-points, spin-polarised): 5 to 6 s each on 4 vCPUs (AMD EPYC).", "PBEsol+U search for the lowest filling of the orbitals (10 atoms, 16 k-points, spin-polarised, light settings): 6 s on 4 vCPUs (AMD EPYC).", "Together these used 48 vCPU-minutes."]}}